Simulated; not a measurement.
{"formula": "K3Ho3NpS8", "space_group": "R-3m", "property": "band gap", "method": {"name": "HSE06, without phonons or spin–orbit coupling", "program": "Our DFT code (and our DFT code for the ground state's spin–orbit coupling)", "known_error": "We have no test on such magnets, and in our tests on four magnetic dioxides of actinides HSE06 missed the measured gap by 0.3 eV on average."}, "notes": ["Whether the gap is direct is judged in the zone of the magnetic cell, which is twice as large as the crystal's primitive cell and folds its bands.", "Real 4f levels can lie within the gap, and absorb light below it.", "Spin–orbit coupling, which is left out, splits a partly filled f shell, and may change this gap markedly.", "The remaining notes are on the crystal's structure and ground state.", "Ho is calculated as trivalent, with its 4f electrons held in the core, so their moment and levels are left out. Its PAW file is pslibrary's, regenerated with an added f projector that was set by agreement with VASP.", "A partly filled 5f shell has several states in r²SCAN, and a calculation can end in one that is up to 0.1 eV per atom above the lowest, with another gap and another ranking of the magnetic orders.", "The ground state's moments on neptunium are the spins alone, without the orbital moments that spin–orbit coupling brings. The real moments on neptunium, and their order, may be quite different, or they may vanish.", "r²SCAN puts the filled 5f levels of neptunium too high and the empty ones too low, so the real gap may be much wider than r²SCAN's.", "r²SCAN+rVV10 can choose the wrong magnetic order, or give one to a crystal that really has none."], "caution": "Some of these results are doubtful; see the notes after them.", "structure": {"cell": {"a": 7.961, "c": 22.035}, "sites": [["K", "9d", 0.5, 0, 0.5], ["Ho", "9e", 0.5, 0, 0], ["Np", "3a", 0, 0, 0], ["S", "6c", 0, 0, 0.2662], ["S", "18h", 0.1653, 0.8347, 0.0663]], "relaxed_in": "r²SCAN+rVV10", "starting_structure": "a calculated one from the Alexandria database"}, "values": {"band_gap_eV": 2.98, "gap_type": "indirect", "least_direct_gap_eV": 3.13, "band_gap_with_spin_orbit_eV": null}, "ground_state": {"method": "r²SCAN+rVV10", "program": "Our DFT code, and our DFT code for spin–orbit coupling", "energy_above_hull_meV_per_atom": 11, "band_gap_eV": 1.51, "band_gap_with_spin_orbit_eV": 1.33, "magnetic_order_without_4f_moments": "antiferromagnetic", "kind_of_order_is_decided_in_this_method": false}, "notes_on_the_results": {"notes": ["HSE06's state is the lower of two that were found with the d or f orbitals filled differently, by 4 meV per atom.", "HSE06 with spin–orbit coupling isn't set up here for magnets. The change that the coupling makes in r²SCAN+rVV10 would leave a gap of 2.81 eV, but what it does to this partly filled shell there needn't hold in HSE06.", "The remaining notes are on the crystal's structure and ground state.", "The magnetic order is undecided, since the states that were compared may fill their orbitals differently.", "The earlier builds can't add it with PAW files that hold 4f electrons in the core. The runs started from the ground state's moments, but not from its filling of the f orbitals, and may have ended in another. The two runs' gaps are 1.41 eV with the coupling and 1.59 eV without it, and the gap that is given adds that change to the ground state's own. The run with the coupling was started afresh, and also from the state without it. The starts ended within 0.1 meV per atom of each other, and the first is given."]}, "run_times": {"this_property": ["Our DFT code, HSE06 single point with band energies, 2 runs (30 atoms, 15 k-points, bands at 6 k-points, spin-polarised): 17 to 24 min each on 32 vCPUs (Intel Xeon).", "Our DFT code, PBEsol+U single point, 2 runs (30 atoms, 4 k-points, spin-polarised): 50 to 91 s each on 4 vCPUs (Intel Xeon).", "Our DFT code, PBEsol+U search for the lowest filling of the orbitals (30 atoms, 4 k-points, spin-polarised, light settings): 4.3 min on 4 vCPUs (Intel Xeon).", "Together these used 23 vCPU-hours."]}}